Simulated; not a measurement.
{"formula": "Na4MgF6", "space_group": "R-3c", "property": "orbital make-up of the electronic states", "method": {"name": "r²SCAN, with Löwdin's projections of the states", "program": "our DFT code", "known_error": "In our tests on 61 crystals, our DFT code and VASP agreed within 0.05 eV on a centre and 1 point on a share nine times in ten, but another choice of orbitals often changes a share by 10 to 60% of itself, and typically moves a centre by 0.1 eV, or by 0.3 for an early metal's d and 0.7 for a metal's p."}, "notes": ["Our DFT code projects the states on free atoms' orbitals, made orthogonal by Löwdin's method, and our own script averages over energy, so counts and shares are approximate.", "A shell's centre is the mean energy of the middle 80% of its filled states, over all its element's atoms, and its marks are the means around their 10% and 90% points. Its count includes its share of the bonds, so a formally empty shell has one too.", "What a shell has below the lowest energy that is counted, as in the 2s bands of N, O and F, is left out, so its count can be short.", "Energies are from the valence-band top, and states are counted down to −12 eV. A shell may have gaps between its marks, so its centre is a mean and needn't be a level. Weight in a distant band can pull a mark far out, and the centre too.", "The shares of the highest filled and the lowest empty state are means over any states that are degenerate with them. Those within 0.3 eV can differ, since a flatter band nearby can outweigh that state.", "The remaining notes are on the crystal's structure and ground state.", "The gap of a halide in r²SCAN is typically 25 to 35% too narrow, by our tests."], "caution": "Some of these results are doubtful; see the notes after them.", "structure": {"cell": {"a": 9.135, "c": 11.014}, "sites": [["Na", "6a", 0, 0, 0.25], ["Na", "18e", 0.3545, 0, 0.25], ["Mg", "6b", 0, 0, 0], ["F", "36f", 0.0329, 0.1887, 0.3958]], "relaxed_in": "r²SCAN", "starting_structure": "a calculated one from the Alexandria database"}, "values": {"filled_shells": {"F 2p": {"electrons_per_atom": 5.8, "centre_eV": -0.96, "lower_mark_eV": -2.0, "upper_mark_eV": -0.1}}, "shares_within_0.3_eV_of_the_valence_band_top_percent": {"F 2p": 99, "the rest": 1}, "shares_within_0.3_eV_of_the_conduction_band_bottom_percent": {"F 2p": 1, "the rest": 99}, "shares_of_the_highest_filled_state_percent": {"F 2p": 100}, "shares_of_the_lowest_empty_state_percent": {"the rest": 100}}, "ground_state": {"method": "r²SCAN", "program": "our DFT code", "energy_above_hull_meV_per_atom": 52, "magnetic_order": "none"}, "notes_on_the_results": {"notes": ["The rest of the states lies in shells that aren't named, such as most elements' outer s, or in no orbital, as between the atoms. At the conduction-band bottom it is so large that the named shells are a poor description. Most metals' empty p shells aren't projected on, so their neighbours' counts and shares take in part of that weight."]}, "run_times": {"this_property": ["Our DFT code, r²SCAN single point with density of states (22 atoms, 4×4×4 k-mesh, 9×9×9 k-mesh for the density of states): 23 s on 16 vCPUs (Intel Xeon)."]}}